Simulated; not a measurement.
{"formula": "Mg4HgS5", "space_group": "R3m", "property": "point defect", "of": {"defect": "interstitial Mg"}, "method": {"name": "r²SCAN supercell at one k-point, searched from several starting structures in PBEsol, corrected for its size, and set against HSE06's band edges", "program": "VASP 6.6.1, with our DFT code for the band edges and the permittivity, and pydefect 0.10.1 for the correction"}, "notes": ["Charges from +2 to 0 were calculated, in a supercell of 70 atoms whose images lie 10.7 Å apart. There, at one mean-value k-point, away from Γ, VASP relaxed seven defect structures with PBEsol, and then, with r²SCAN, the best at each charge that the defect held. A relaxation stops, often at its first step in the second functional, once it is predicted to gain under 4 meV more in the first or 8 meV in the second, and that gain is counted. One that runs out of steps may have up to 50 meV left. The size correction (after Kumagai and Oba) uses a static permittivity of 7.3 to 8.7 by axis.", "Only its likeliest places were calculated, so a lower one may have been missed. Only the nearest neighbours are listed, so longer bonds may be left out.", "The remaining notes are on the crystal's structure and ground state.", "The gap in r²SCAN is typically 20 to 30% too narrow, by our tests."], "caution": "Some of these results are doubtful; see the notes after them.", "structure": {"cell": {"a": 4.044, "c": 49.432}, "sites": [["Mg", "3a", 0, 0, 0], ["Mg", "3a", 0, 0, 0.1969], ["Mg", "3a", 0, 0, 0.3988], ["Mg", "3a", 0, 0, 0.7978], ["Hg", "3a", 0, 0, 0.597], ["S", "3a", 0, 0, 0.1472], ["S", "3a", 0, 0, 0.3492], ["S", "3a", 0, 0, 0.5454], ["S", "3a", 0, 0, 0.7482], ["S", "3a", 0, 0, 0.9505]], "relaxed_in": "r²SCAN", "starting_structure": "a calculated one from the Alexandria database"}, "values": {"host_band_gap_eV": 2.28, "stable_charges": null, "transition_levels": [{"charges": "+2/+1", "above_valence_band_eV": null, "below_conduction_band_eV": null}, {"charges": "+1/0", "above_valence_band_eV": null, "below_conduction_band_eV": null}], "formation_energy_with_fermi_level_at_valence_band_top_eV": {"+2": -0.45, "+1": null, "0": 3.36}, "formation_energy_with_fermi_level_in_mid_gap_eV": null, "growth_for_these_energies": {"favours_the_defect": "most", "chemical_potentials_from_elements_at_0_K_eV": {"Mg": -2.87}, "in_equilibrium_with": ["the phases into which the crystal would decompose, in its place", "elemental Hg", "solid HgS from the Materials Project", "solid MgS from the Materials Project"]}, "opposite_growth": {"chemical_potentials_from_elements_at_0_K_eV": {"Mg": -3.35}, "in_equilibrium_with": ["the phases into which the crystal would decompose, in its place", "elemental S", "solid MgS from the Materials Project"], "adds_to_formation_energy_eV": 0.48}, "unpaired_electrons": {"+2": 0, "+1": 1, "0": 0}}, "ground_state": {"method": "r²SCAN", "program": "our DFT code", "energy_above_hull_meV_per_atom": 38, "magnetic_order": "none"}, "notes_on_the_results": {"notes": ["Aligned by the mean electrostatic potential, HSE06's valence-band top lies 0.40 eV below r²SCAN's, and its conduction-band bottom 0.17 eV above r²SCAN's, whose gap is 1.72 eV with the supercell's settings. These values leave out spin–orbit coupling, which narrows the ground state's gap by 0.03 eV. Unless it is said below, a deep level stays put while those edges move, so its depth changes by that edge's shift.", "The charges' crossing (+2/0) lies 1.90 eV above the valence-band top.", "At a charge of +2, it has 4 S at 2.39 to 2.47 Å. At a charge of 0, it has 4 S at 2.43 to 2.61 Å and 1 Hg at 2.64 Å, and 2 Hg atoms have moved 0.9 to 1.0 Å off their sites. At a charge of +1 the defect has the localised electron. 38% of its orbital is on one Hg, with 50% in all on four S nearby. The Hg's 4 bonds to S, of 2.47 to 2.72 Å, lengthen by between 0.16 and 0.29 Å.", "These energies put the crystal 38 meV per atom above its competing phases of other formulas, so it is taken as level with them, which narrows the chemical potentials' range or fixes them. From its element at 0 K, whatever else that would form, it costs 2.87 eV less.", "The following capture's numbers are only for information, and aren't settled, since the energy of one of its two charges isn't. At a charge of +1 the defect can capture a hole from the valence-band top, which frees 1.58 eV. The atoms then move, by 5.3 amu^½ Å in mass-weighted distance, and give 0.92 eV to phonons, so the emission peaks at 0.67 eV. Of that relaxation, 0.16 eV is the correction for the cell's size, mostly for the ions' polarisation beyond it. The motion and its forces are only those within the cell. By the forces that set off that motion, the phonons' mean energy is 28 meV, and so the Huang–Rhys factor is 33. That makes the band 0.37 eV wide at half its height in the cold, and 0.54 eV at 300 K. The two states' parabolas cross 0.12 eV up, which is the classical barrier to capture without light. Any error in HSE06's gap passes into these energies.", "No run was made at a negative charge, since the search stops where PBEsol shows no level of the defect's own for more electrons, so such a state isn't ruled out.", "At a charge of +1 the electron is loosely trapped. In our tests such ones came out up to 1.1 eV deeper than in HSE06, so that charge's energy and levels aren't settled. That charge may be the lowest in mid-gap, so the energy there isn't settled.", "These numbers aren't settled, and are only for information. The charges that came out stable are +2, +1 and 0. With the Fermi level at the valence-band top, the formation energy came out at 1.14 eV at a charge of +1. A localised carrier's energy is from an orbital of the distorted cell without it, and moves with its band edge from r²SCAN to HSE06. Counted from the valence-band top, the runs put the level (+2/+1) at 1.58 eV and the level (+1/0) at 2.22 eV. In mid-gap the formation energy came out at 1.84 eV.", "With the Fermi level less than 0.22 eV above the valence-band top its energy is below zero, so it would form until it had pushed the Fermi level back."], "on_the_method": {"known_error": "This sort of defect wasn't checked systematically, but donors' levels deeper than 0.1 eV were 0.4 eV from measured ones on average, and anion vacancies' 0.6 eV; formation energies were 0.5 eV off for Schottky and Frenkel pairs, nearly all in halides, and a like calculation of neutral oxygen vacancies was 0.8 eV off."}}, "run_times": {"this_property": ["Our DFT code, r²SCAN single point (10 atoms, 49 k-points): 8 s on 4 vCPUs (AMD EPYC).", "Our DFT code, HSE06 single point (10 atoms, 49 k-points): 19 s on 16 vCPUs (Intel Xeon).", "Our DFT code, r²SCAN single point with band energies (10 atoms, 100 k-points, bands at 4 k-points): 6 s on 4 vCPUs (AMD EPYC).", "Our DFT code, r²SCAN DFPT Γ-point phonons, permittivity and Born charges with their ground state (10 atoms, 100 k-points, further k-points of its own for the field's response): 55 s on 16 vCPUs (AMD EPYC).", "pydefect, finite-size charge corrections, 10 runs: 2 to 8 s each on 4 vCPUs, summing to 32 s.", "Its runs, timed or not, include those on the perfect crystal, and any on an element, but not those behind its hull of competing phases."]}}